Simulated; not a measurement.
{"series": "on bare Co(0001): SiH₄ loses one H after another, the first as it arrives from the gas", "what_changes": "the number of ligands already lost", "about": "These values are gathered from the members' own records, and the series may have further members that aren't given here. A pair of members is compared in the methods that have both. The methods disagree on it if two put it in opposite orders, each by more than any stated margin, and it's otherwise too close to tell if one is within that margin. Signs are counted likewise. A percentage is null where the mean size is within the margin. Agreement between methods doesn't show that they're right.", "quantities": [{"quantity": "the barrier from the lowest earlier minimum on the surface to the saddle, in eV", "methods_and_checks": [{"for": ["0"], "about": "Plane-wave PAW DFT on slabs in the DFT code, with no zero-point terms. A learned potential proposed the structures, r²SCAN+rVV10 converged them, and any other method is a single point on those. This sort of step missed our check against measurements. Against 10 barriers from the gas to the dissociation of H₂, CH₄ and NH₃ on elemental metals, derived from experiments, r²SCAN+rVV10 was off by 0.34 eV on average (55% of their mean size), and too low in 9. Of 24 differences over 0.3 eV between those cases, r²SCAN+rVV10 had the right sign in 24, and was off by 0.26 eV (35%) on average. Most of the references are for a rigid face, where ours relaxes. That of H₂ on Ru is on the way in from the gas, where ours is a later saddle. No precursor was checked. The methods' agreement is therefore also counted without them."}, {"for": ["1", "2"], "about": "Plane-wave PAW DFT on slabs in the DFT code, with no zero-point terms. A learned potential proposed the structures, r²SCAN+rVV10 converged them, and any other method is a single point on those. This sort of step hasn't been checked against measurements. Where 17 of our saddles' energies from the gas were set against experiments, mostly for small molecules on silicon and metals, r²SCAN+rVV10 was off by 0.38 eV on average (70% of their mean size), and too low in 16. On the same structures the error was 0.30 eV (55%) in rev-vdW-DF2, 0.28 eV (51%) in RPBE. The methods' agreement is therefore also counted without them."}], "members": [{"member": "0", "note": "A path with no barrier was found."}, {"member": "1", "r²SCAN+rVV10": 0.05, "rev-vdW-DF2": 0.02, "RPBE": 0.04}, {"member": "2", "r²SCAN+rVV10": 0.03, "rev-vdW-DF2": 0.0, "RPBE": 0.02}], "agreement": {"margin": 0.03, "rev-vdW-DF2 against r²SCAN+rVV10": {"on_each_member's_sign": {"agree": 0, "disagree": 0, "too_close_to_tell": 2}, "on_each_pair's_order": {"agree": 0, "disagree": 0, "too_close_to_tell": 1}, "mean_difference": -0.03, "mean_absolute_difference_as_percent_of_the_mean_size": 75.0, "mean_absolute_difference_in_changes_between_members_as_percent_of_their_mean_size": null}, "RPBE against r²SCAN+rVV10": {"on_each_member's_sign": {"agree": 1, "disagree": 0, "too_close_to_tell": 1}, "on_each_pair's_order": {"agree": 0, "disagree": 0, "too_close_to_tell": 1}, "mean_difference": -0.01, "mean_absolute_difference_as_percent_of_the_mean_size": 25.0, "mean_absolute_difference_in_changes_between_members_as_percent_of_their_mean_size": null}}}, {"quantity": "the largest rise on the whole way from the reactants to the products, any desorption included, in eV", "methods_and_checks": [{"for": ["0"], "about": "Plane-wave PAW DFT on slabs in the DFT code, with no zero-point terms. A learned potential proposed the structures, r²SCAN+rVV10 converged them, and any other method is a single point on those. This sort of step missed our check against measurements. Against 10 barriers from the gas to the dissociation of H₂, CH₄ and NH₃ on elemental metals, derived from experiments, r²SCAN+rVV10 was off by 0.34 eV on average (55% of their mean size), and too low in 9. Of 24 differences over 0.3 eV between those cases, r²SCAN+rVV10 had the right sign in 24, and was off by 0.26 eV (35%) on average. Most of the references are for a rigid face, where ours relaxes. That of H₂ on Ru is on the way in from the gas, where ours is a later saddle. No precursor was checked. The methods' agreement is therefore also counted without them."}, {"for": ["1", "2"], "about": "Plane-wave PAW DFT on slabs in the DFT code, with no zero-point terms. A learned potential proposed the structures, r²SCAN+rVV10 converged them, and any other method is a single point on those. This sort of step hasn't been checked against measurements. Where 17 of our saddles' energies from the gas were set against experiments, mostly for small molecules on silicon and metals, r²SCAN+rVV10 was off by 0.38 eV on average (70% of their mean size), and too low in 16. On the same structures the error was 0.30 eV (55%) in rev-vdW-DF2, 0.28 eV (51%) in RPBE. The methods' agreement is therefore also counted without them."}], "members": [{"member": "0", "note": "A path with no barrier was found. The rise from the adsorbed complex is unknown."}, {"member": "1", "r²SCAN+rVV10": 0.05, "rev-vdW-DF2": 0.02, "RPBE": 0.04}, {"member": "2", "r²SCAN+rVV10": 0.03, "rev-vdW-DF2": 0.0, "RPBE": 0.02}], "agreement": {"margin": 0.03, "rev-vdW-DF2 against r²SCAN+rVV10": {"on_each_member's_sign": {"agree": 0, "disagree": 0, "too_close_to_tell": 2}, "on_each_pair's_order": {"agree": 0, "disagree": 0, "too_close_to_tell": 1}, "mean_difference": -0.03, "mean_absolute_difference_as_percent_of_the_mean_size": 75.0, "mean_absolute_difference_in_changes_between_members_as_percent_of_their_mean_size": null}, "RPBE against r²SCAN+rVV10": {"on_each_member's_sign": {"agree": 1, "disagree": 0, "too_close_to_tell": 1}, "on_each_pair's_order": {"agree": 0, "disagree": 0, "too_close_to_tell": 1}, "mean_difference": -0.01, "mean_absolute_difference_as_percent_of_the_mean_size": 25.0, "mean_absolute_difference_in_changes_between_members_as_percent_of_their_mean_size": null}}}, {"quantity": "the reaction energy, in eV", "methods_and_checks": [{"for": ["0"], "about": "Plane-wave PAW DFT on slabs in the DFT code, with no zero-point terms. A learned potential proposed the structures, r²SCAN+rVV10 converged them, and any other method is a single point on those. This sort of step missed our check against measurements. Against 10 barriers from the gas to the dissociation of H₂, CH₄ and NH₃ on elemental metals, derived from experiments, r²SCAN+rVV10 was off by 0.34 eV on average (55% of their mean size), and too low in 9. Of 24 differences over 0.3 eV between those cases, r²SCAN+rVV10 had the right sign in 24, and was off by 0.26 eV (35%) on average. Most of the references are for a rigid face, where ours relaxes. That of H₂ on Ru is on the way in from the gas, where ours is a later saddle. No precursor was checked. The methods' agreement is therefore also counted without them."}, {"for": ["1", "2"], "about": "Plane-wave PAW DFT on slabs in the DFT code, with no zero-point terms. A learned potential proposed the structures, r²SCAN+rVV10 converged them, and any other method is a single point on those. This sort of step hasn't been checked against measurements. Where 17 of our saddles' energies from the gas were set against experiments, mostly for small molecules on silicon and metals, r²SCAN+rVV10 was off by 0.38 eV on average (70% of their mean size), and too low in 16. On the same structures the error was 0.30 eV (55%) in rev-vdW-DF2, 0.28 eV (51%) in RPBE. The methods' agreement is therefore also counted without them."}], "members": [{"member": "0", "r²SCAN+rVV10": -2.32, "rev-vdW-DF2": -2.09, "RPBE": -1.26}, {"member": "1", "r²SCAN+rVV10": -0.19, "rev-vdW-DF2": -0.18, "RPBE": -0.14}, {"member": "2", "r²SCAN+rVV10": -0.2, "rev-vdW-DF2": -0.2, "RPBE": -0.17}], "agreement": {"margin": 0.03, "rev-vdW-DF2 against r²SCAN+rVV10": {"on_each_member's_sign": {"agree": 3, "disagree": 0}, "on_each_pair's_order": {"agree": 2, "disagree": 0, "too_close_to_tell": 1}, "mean_difference": 0.08, "mean_absolute_difference_as_percent_of_the_mean_size": 8.9, "mean_absolute_difference_in_changes_between_members_as_percent_of_their_mean_size": 10.8}, "RPBE against r²SCAN+rVV10": {"on_each_member's_sign": {"agree": 3, "disagree": 0}, "on_each_pair's_order": {"agree": 2, "disagree": 0, "too_close_to_tell": 1}, "mean_difference": 0.38, "mean_absolute_difference_as_percent_of_the_mean_size": 42.1, "mean_absolute_difference_in_changes_between_members_as_percent_of_their_mean_size": 48.4}}}]}